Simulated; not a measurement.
{"formula": "Li4PdSnO6", "space_group": "C2", "property": "refractive index and optical absorption", "method": {"name": "r²SCAN by independent particles, moved to HSE06's gap, without excitons, local fields, phonons or spin–orbit coupling", "program": "dft", "known_error": "In our tests on 54 crystals with direct gaps over 1.2 eV, it missed the refractive index measured below the gap by 3% on average, while Abbe numbers were about a quarter too high, and absorption near the edge was often only half the measured."}, "notes": ["If this gap lies between the filled and the empty d levels of Pd, excitations within that shell can absorb light far below it.", "The onsets share the error of HSE06's gap. We have no test on such crystals, and in our tests on nine compounds of Pd, Pt or Ir without moments, none an oxide, fluoride or chloride, HSE06 missed the measured gap by 0.3 eV on average, either way.", "Coordinates of k are in the reciprocal axes of the conventional cell.", "The remaining notes are on the crystal's structure and ground state.", "The gap of an oxide of Zn, Cd, In or tetravalent Sn in r²SCAN is often half the real one."], "structure": {"cell": {"a": 5.19, "b": 9.042, "c": 5.132, "beta": 109.05}, "sites": [["Li", "2a", 0, 0, 0], ["Li", "2a", 0, 0.3082, 0], ["Li", "2a", 0, 0.6288, 0], ["Li", "2b", 0, 0.4755, 0.5], ["Pd", "2b", 0, 0.1427, 0.5], ["Sn", "2b", 0, 0.8102, 0.5], ["O", "4c", 0.2275, 0.9797, 0.7379], ["O", "4c", 0.2444, 0.149, 0.2659], ["O", "4c", 0.2432, 0.2983, 0.7339]], "relaxed_in": "r²SCAN", "starting_structure": "a calculated one from the Open Quantum Materials Database"}, "values": {"refractive_index_at_long_wavelengths": 2.13, "electronic_permittivity": 4.53, "refractive_index_at_589_nm": 2.21, "refractive_index_at_589_nm_by_polarisation": {"perpendicular to the ab plane": 2.14, "along a": 2.25, "along b": 2.26}, "birefringence_at_long_wavelengths": 0.1, "birefringence_at_589_nm": 0.118, "abbe_number": 17, "onset_of_direct_absorption_at_1_per_μm_eV": 3.96, "onset_above_band_gap_eV": 0.32, "onset_of_direct_absorption_at_10_per_μm_eV": 4.14, "direct_absorption_at_589_nm_per_μm": 0, "efficiency_of_an_ideal_solar_cell_0.5_μm_thick_by_direct_absorption_percent": 0.1}, "ground_state": {"method": "r²SCAN", "program": "dft", "energy_above_hull_meV_per_atom": 0, "magnetic_order": "none"}, "notes_on_the_results": {"notes": ["Every transition is moved up by 1.40 eV, which makes the least direct gap 3.80 eV, as in HSE06. The band gap in HSE06 is 3.63 eV, and without phonons nothing is absorbed between the two.", "The transition across r²SCAN's least direct gap, at the zone-boundary point k = (0, 1, 0.5), is forbidden or nearly so: its Kane energy 2|p|²/m is under 0.01 eV. The first transition at that point whose mean Kane energy is 1 eV or more lies 1.33 eV higher.", "The polarisations' onsets lie close together: their spread, from where one reaches 1 per μm to where all do, is 0.06 eV.", "Up to 11 eV, the mean ε₂, smoothed by 0.1 eV, has peaks of 7.6 at 5.2 eV and 3.5 at 7.2 eV."]}, "run_times": {"this_property": ["HSE06 single point with band energies (12 atoms, 100 k-points, bands at 7 k-points): 12 s on 16 vCPUs (AMD EPYC).", "r²SCAN single point with independent-particle optics (12 atoms, 135 k-points, 74 bands, k·p interpolation between the k-points): 96 s on 4 vCPUs (Intel Xeon).", "r²SCAN single point with independent-particle optics (12 atoms, 135 k-points, 1 k-point for the optics, 22 empty bands): 32 s on 4 vCPUs (Intel Xeon).", "Together these used 12 vCPU-minutes."]}}